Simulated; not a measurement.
{"formula": "Sc2FeAl3", "space_group": "R-3m", "property": "Bader charges", "method": {"name": "r²SCAN, with Bader's analysis of the density", "program": "our DFT code", "known_error": "In our tests on over 100 crystals, our DFT code's and VASP's mean charges of an element differed by 0.01 e in the median, and by about 0.3 e at most, in perchlorates, where our DFT code's match a calculation with all the electrons."}, "notes": ["A Bader charge is not an oxidation state: in a salt it's usually smaller, and in an alloy it also counts how the atoms share the space.", "Our own script averages the atoms' charges, and gives any maximum of the density on a bond between two like atoms of a non-metal or metalloid to those atoms.", "The remaining notes are on the crystal's structure and ground state.", "r²SCAN puts the magnetic metals Cr, Fe and Co too low in energy beside many of their compounds, so one that has been made can seem unstable, most of all where that element is among its competing phases.", "r²SCAN can give a metal moments that are too large, or that the real one lacks, and can choose the wrong order."], "caution": "Some of these results are doubtful; see the notes after them.", "structure": {"cell": {"a": 5.324, "c": 12.56}, "sites": [["Sc", "6c", 0, 0, 0.3734], ["Fe", "3a", 0, 0, 0], ["Al", "9d", 0.5, 0, 0.5]], "relaxed_in": "r²SCAN", "starting_structure": "a calculated one from the Alexandria database"}, "values": {"mean_charges_e": null}, "ground_state": {"method": "r²SCAN", "program": "our DFT code", "energy_above_hull_meV_per_atom": 7, "magnetic_order": "ferromagnetic"}, "notes_on_the_results": {"notes": ["A run for this analysis departs from the ground state's: a moment differs by 0.26 μB. So one of the two isn't converged, or they are in different states. For that reason its figures, which follow, don't count as the crystal's values.", "Bader charges, in e, as each element's mean: Sc +1.42, Fe −1.59 and Al −0.42.", "The atoms' regions have mean volumes, in Å³, of: Sc 12.3, Fe 22.2 and Al 18.7.", "The remaining notes are on the crystal's structure and ground state.", "The crystal lies 7 meV per atom above another structure of this formula, one built by analogy with a form of Sc₂RuAl₃, in space group P6_3/mmc."]}, "run_times": {"this_property": ["Our DFT code, r²SCAN single point with Bader charges (6 atoms, 1,024 k-points, spin-polarised): 71 s on 4 vCPUs (Intel Xeon)."]}}